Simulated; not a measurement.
{"formula": "Ti6Zn5In", "space_group": "Immm", "property": "magnetic ground state among collinear orders", "method": {"name": "r²SCAN", "program": "our DFT code", "known_error": "On metals with no moment on V to Ni or in an f shell in our tests, it told rightly whether a magnet has a net moment or is an antiferromagnet in 4 of 7, gave moments to 7 of 18 that have no magnetic order, and made weak magnets' moments several times too large. Its competing phases and elements may have used any of our builds. Put on one zero, their energies agreed within 0.13 meV per atom in nine of ten, but about one magnetic run in fifty ended in another state."}, "notes": ["The moments are spins alone, and a site's is that within a sphere whose radius is about 0.4 of its atom's shortest bond.", "A label such as Ti1 counts that element's sites, in the structure's order.", "The polarisation is averaged over about 0.1 eV.", "r²SCAN can give a metal moments that are too large, or that the real one lacks, and can choose the wrong order."], "caution": "Some of these results are doubtful; see the notes after them.", "structure": {"cell": {"a": 3.985, "b": 8.061, "c": 11.973}, "sites": [["Ti", "4g", 0, 0.2327, 0], ["Ti", "8l", 0, 0.2589, 0.3315], ["Zn", "2b", 0, 0.5, 0.5], ["Zn", "4i", 0, 0, 0.1724], ["Zn", "4j", 0.5, 0, 0.3322], ["In", "2c", 0.5, 0.5, 0]], "relaxed_in": "r²SCAN", "starting_structure": "a calculated one from the Alexandria database"}, "values": {"magnetic_order": "ferromagnetic", "kind_of_order_is_decided_in_this_method": false, "net_moment_μB_per_formula_unit": 5.87, "magnetisation_T": 0.36, "site_moments_μB": {"Ti1": 0.81, "Ti2": 0.76}, "spin_polarisation_at_fermi_level_percent": 9, "list_of_orders": [{"order": "parallel spins", "energy_meV_per_magnetic_atom": 0}, {"order": "spins opposed in none of the Ti2–Ti2 pairs at 2.79 Å, none of the Ti1–Ti2 pairs at 2.84 Å and all of the Ti1–Ti1 pairs at 3.75 Å", "energy_meV_per_magnetic_atom": 3.5}, {"order": "spins opposed in half of the Ti2–Ti2 pairs at 2.79 Å, none of the Ti1–Ti2 pairs at 2.84 Å and none of the Ti1–Ti1 pairs at 3.75 Å", "energy_meV_per_magnetic_atom": 10.2}, {"order": "spins opposed in all of the Ti2–Ti2 pairs at 2.79 Å, none of the Ti1–Ti2 pairs at 2.84 Å and none of the Ti1–Ti1 pairs at 3.75 Å", "energy_meV_per_magnetic_atom": 24}]}, "ground_state": {"method": "r²SCAN", "program": "our DFT code", "energy_above_hull_meV_per_atom": 9}, "repeats": [{"of": "relaxation and ground state", "report": ["VASP relaxed Ti₆Zn₅In again in r²SCAN, from our DFT code's structure but with its own starting spins, with VASP's own PAW files and energies of the elements. Our DFT code's values are in brackets.", "It has space group Immm, with a = 3.984 Å (3.985 Å), b = 8.075 Å (8.061 Å), c = 11.967 Å (11.973 Å), and no atom shifted by more than 0.001 Å within the cell.", "Formation energy: −0.264 eV per atom (−0.260).", "Volume: 16.04 Å³ per atom (16.03).", "Gap: 0.00 eV (0.00).", "Net moment: 5.79 μB per formula unit (5.87).", "Largest site moment: 0.80 μB (0.81).", "Magnetism: undecided, since the lowest states are too close to rank with confidence. One has opposed spins and no net moment, and the results here are for another, which is ferromagnetic, with a net moment of 5.79 μB per formula unit (μ₀M = 0.350 T). The moments within atomic spheres, whose radii are about 0.4 of each atom's shortest bond and so grow with it, are Ti1 0.80, Ti2 0.76 μB.", "No state is clearly lower than this one, of those found from 29 collinear starts. On the structure relaxed from parallel spins, rougher runs with fewer k-points give the states these energies in meV per Ti, by the share of pairs that are opposed: parallel, 0; none of Ti2–Ti2 at 2.80 Å, none of Ti1–Ti2 at 2.84 Å and all of Ti1–Ti1 at 3.74 Å, +3.0; half of Ti2–Ti2 at 2.80 Å, none of Ti1–Ti2 at 2.84 Å and none of Ti1–Ti1 at 3.74 Å, +9.9; all of Ti2–Ti2 at 2.80 Å, none of Ti1–Ti2 at 2.84 Å and none of Ti1–Ti1 at 3.74 Å, +24. With each relaxed and with the full k-points, the best other state lies 0.7 meV per Ti lower. That is within these runs' error, and here parallel spins are shown. The list leaves out further states, from +16.4 up."], "run_times": {"this_calculation": ["VASP, r²SCAN single point, 2 runs (12 atoms, light settings): 7.4 min (45 k-points, spin-polarised) and 12 min (189 k-points) on 4 vCPUs.", "VASP, r²SCAN single point, 34 runs (spin-polarised): from 6.0 min (12 atoms, 189 k-points, light settings) to 4.6 h (24 atoms, 180 k-points) on 16 vCPUs, summing to 26 h.", "VASP, r²SCAN single point (24 atoms, 180 k-points, spin-polarised): 3.5 h on 32 vCPUs (AMD EPYC).", "The learned potential PET-OMat, finite-difference Hessian to precondition DFT's relaxation, 7 runs: from 10 s (12 atoms) to 13 s (24 atoms) on 4 vCPUs, summing to 74 s.", "VASP, r²SCAN relaxation, 2 runs (12 atoms, spin-polarised, 3 steps): 16 min (96 k-points) and 41 min (288 k-points) on 16 vCPUs (Intel Xeon).", "VASP, r²SCAN relaxation, 5 runs (spin-polarised): from 25 min (12 atoms, 360 k-points, 3 steps) to 4.3 h (24 atoms, 60 k-points, 3 steps) on 32 vCPUs (AMD EPYC), summing to 11 h.", "VASP, r²SCAN single point with band energies (12 atoms, 360 k-points, bands at 114 k-points, spin-polarised): 64 min on 16 vCPUs (AMD EPYC).", "Together these used 923 vCPU-hours."]}}], "notes_on_the_results": {"notes": ["By their coarse meshes of k-points, the list's energies can be several meV off.", "The magnetic order is undecided, since the lowest states are too close to rank with confidence. One of them has opposed spins and no net moment, and the values are for another.", "This is the lowest state found from 29 collinear starts. The list's distances and energies, per Ti, are from rougher runs with fewer k-points, on the structure relaxed from parallel spins. With the two compared states relaxed and with the full k-points, the best other state lies within 0.1 meV per Ti of it. The list leaves out further states, from +16.3 up."]}}